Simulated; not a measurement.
{"formula": "Hf3Pd2Zn4", "space_group": "C2/m", "property": "Bader charges", "method": {"name": "r²SCAN, with Bader's analysis of the density", "program": "our DFT code", "known_error": "In our tests on over 100 crystals, our DFT code's and VASP's mean charges of an element differed by 0.01 e in the median, and by about 0.3 e at most, in perchlorates, where our DFT code's match a calculation with all the electrons."}, "notes": ["Sites are numbered by element in the order of the structure's list, and are given only where an element's atoms differ by 0.05 e or more.", "A Bader charge is not an oxidation state: in a salt it's usually smaller, and in an alloy it also counts how the atoms share the space.", "Our own script averages the atoms' charges, and gives any maximum of the density on a bond between two like atoms of a non-metal or metalloid to those atoms.", "Electrons between the atoms, as in an electride, count as an atom's unless the density has a maximum there.", "The values leave out spin–orbit coupling."], "values": {"mean_charges_e": {"Hf": 1.31, "Pd": -1.23, "Zn": -0.36}, "charges_of_unlike_sites_e": {"Zn1": -0.33, "Zn2": -0.39}, "mean_basin_volumes_Å3": {"Hf": 14.9, "Pd": 20.4, "Zn": 15.4}}, "structure": {"cell": {"a": 9.67, "b": 4.455, "c": 8.189, "beta": 123.32}, "sites": [["Hf", "2a", 0, 0, 0], ["Hf", "4i", 0.332, 0, 0.3348], ["Pd", "4i", 0.3868, 0, 0.7219], ["Zn", "4i", 0.0553, 0, 0.3914], ["Zn", "4i", 0.2819, 0, 0.9524]], "relaxed_in": "r²SCAN", "starting_structure": "a calculated one from the Alexandria database"}, "ground_state": {"method": "r²SCAN", "program": "our DFT code", "energy_above_hull_meV_per_atom": 44, "magnetic_order": "none"}, "run_times": {"this_property": ["Our DFT code, r²SCAN single point with Bader charges (9 atoms, 648 k-points): 22 s on 16 vCPUs (AMD EPYC)."]}}